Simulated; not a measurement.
{"formula": "Li2MnO3", "space_group": "C2/m", "property": "lattice thermal conductivity", "of": {"temperature_K": 300}, "method": {"name": "the phonons' Boltzmann equation with three-phonon, four-phonon and isotope scattering but none by spins, and wave-like tunnelling between branches, on forces from r²SCAN+U", "program": "The DFT code, phono3py 4.13 and FourPhonon 1.3, with our own scripts for the force constants", "known_error": "In our test of r²SCAN near 300 K on 44 crystals that are bonded in three dimensions, it lay typically 13% above single crystals' measured values and 50% above polycrystals', and one in ten was off by a factor of 2. None of those was a metal or a magnet, or held hydrogen."}, "notes": ["The conductivity is a mean over directions, for the perfect lattice as it is at 0 K, whether or not that survives to this temperature.", "The force constants were fitted to the forces in 58 randomly displaced supercells, with Born charges found by perturbation theory with PBEsol+U, on the crystal as relaxed in that, with a U of 3.9 eV on Mn.", "The forces are those of the antiferromagnetic state that was calculated, at 0 K. Heat that the spins carry is left out, and so is their scattering of phonons. That scattering would lower the lattice's part, above all where the spins are disordered. In our test at 300 K, MnF₂, MnO and MnTe, and NiO and Fe₂O₃ with a U, came out at 0.7 to 1.4 times their measured conductivities, but Cr₂O₃ at 3.4 times.", "The strongest bonds set the cubic forces' share, which says little of a loosely held atom.", "The carriers' medians are weighted by the heat that each mode carries, and that of the free path needn't be the product of the other two. These medians follow whichever modes still carry the heat, so more scattering can raise them.", "Branches are counted from the lowest at each wavevector.", "The phonons' mesh has 810 wavevectors, and a listed mode's share of the heat is that of all its equivalent wavevectors together. The modes nearest Γ also stand for the longer waves that the mesh misses, so their shares, and those of the lowest frequencies, depend on the mesh.", "Tunnelling between branches is in the conductivity, and is left out of the shares of the heat and of the medians.", "An element's sites are numbered in the order in which the structure lists them.", "The heat capacity and the diffusivity too are the vibrations' alone.", "Wavevectors q are in the reciprocal axes of the conventional cell.", "The remaining notes are on the crystal's structure and ground state.", "In our tests on oxides, the gap in r²SCAN with a U missed measured ones by 0.5 eV on average, and was about as often too wide as too narrow.", "r²SCAN+U can choose the wrong magnetic order, or give one to a crystal that really has none."], "caution": "The crystal's structure or ground state is in some doubt; see the notes after the results.", "values": {"conductivity_W_per_m_K": 9.9, "conductivity_by_axis_W_per_m_K": {"a": 12, "b": 11, "c": 7.5}, "principal_conductivities_W_per_m_K": [6.8, 11, 12], "isotopically_pure_conductivity_W_per_m_K": 10, "conductivity_in_100_nm_grains_W_per_m_K": 7.2, "conductivity_by_axis_within_one_100_nm_grain_W_per_m_K": {"a": 8.7, "b": 8.2, "c": 5.2}, "frequency_below_which_heat_is_carried_in_100_nm_grains_cm-1": {"50%": 142, "90%": 363}, "percent_of_heat_by_the_lowest_three_branches_in_100_nm_grains": 81, "lattice_thermal_diffusivity_mm2_per_s": 2.7, "isochoric_heat_capacity_MJ_per_m3_K": 3.61, "heat_carriers": {"median_free_path_nm": 28, "median_speed_km_per_s": 5.1, "median_lifetime_ps": 5.0, "percent_of_heat_capacity_that_carries_half_the_heat": 0.94}, "frequency_below_which_heat_is_carried_cm-1": {"50%": 124, "90%": 305}, "percent_of_heat_by_frequency_cm-1": {"0 to 50": 8, "50 to 100": 29, "100 to 150": 29, "150 to 200": 18, "200 to 250": 3, "250 to 300": 2, "300 to 350": 3, "350 to 400": 2, "400 to 450": 1, "over 450": 5}, "percent_of_heat_by_branch": {"1": 16, "2": 40, "3": 30, "4": 1, "5": 1, "6": 1, "7 to 36": 12}, "modes_that_carry_the_most_heat": [{"branch": 3, "at": "q = (1/9, 0, 0)", "equivalent_wavevectors": 2, "frequency_cm-1": 70, "speed_km_per_s": 8.7, "lifetime_ps": 23, "percent_of_heat": 3.4}, {"branch": 2, "at": "q = (0, 1/5, 0)", "equivalent_wavevectors": 2, "frequency_cm-1": 43, "speed_km_per_s": 5.4, "lifetime_ps": 41, "percent_of_heat": 2.5}, {"branch": 2, "at": "q = (0, 1/5, 1/9)", "equivalent_wavevectors": 4, "frequency_cm-1": 59, "speed_km_per_s": 5.3, "lifetime_ps": 24, "percent_of_heat": 2.3}, {"branch": 3, "at": "q = (1/9, 1/5, −1/9)", "equivalent_wavevectors": 4, "frequency_cm-1": 100, "speed_km_per_s": 8.3, "lifetime_ps": 9.9, "percent_of_heat": 2.3}, {"branch": 3, "at": "q = (0, 1/5, 0)", "equivalent_wavevectors": 2, "frequency_cm-1": 70, "speed_km_per_s": 8.8, "lifetime_ps": 14, "percent_of_heat": 2.3}, {"branch": 1, "at": "q = (1/9, 0, −1/9)", "equivalent_wavevectors": 2, "frequency_cm-1": 47, "speed_km_per_s": 5.2, "lifetime_ps": 40, "percent_of_heat": 2.2}, {"branch": 2, "at": "q = (1/9, 1/5, 0)", "equivalent_wavevectors": 4, "frequency_cm-1": 61, "speed_km_per_s": 5.4, "lifetime_ps": 20, "percent_of_heat": 2.0}, {"branch": 3, "at": "q = (0, 0, 1/9)", "equivalent_wavevectors": 2, "frequency_cm-1": 60, "speed_km_per_s": 7.5, "lifetime_ps": 18, "percent_of_heat": 1.9}], "heat_capacity_weighted_anharmonic_linewidth_percent_of_frequency": 2.4, "that_linewidth_without_four_phonon_scattering_percent": 1.3, "cubic_forces_at_classical_thermal_displacements_percent_of_harmonic": 15, "four_phonon_percent_of_heat_carrying_phonons_scattering": 13, "tunnelling_percent_of_conductivity": 6}, "structure": {"cell": {"a": 4.919, "b": 8.507, "c": 5, "beta": 109.42}, "sites": [["Li", "2a", 0, 0, 0], ["Li", "2d", 0, 0.5, 0.5], ["Li", "4g", 0, 0.3389, 0], ["Mn", "4h", 0, 0.1671, 0.5], ["O", "4i", 0.2191, 0, 0.7272], ["O", "8j", 0.2461, 0.1785, 0.2761]], "relaxed_in": "r²SCAN+U (U = 1.7 eV on Mn)", "starting_structure": "a measured one from the Crystallography Open Database"}, "ground_state": {"method": "r²SCAN+U", "program": "dft", "energy_above_hull_meV_per_atom": 0, "magnetic_order": "antiferromagnetic", "kind_of_order_is_decided_in_this_method": false}, "notes_on_the_results": {"notes": ["The direction of the lowest principal value lies 2° from the normal to a and b.", "The conductivity would be 22% higher without four-phonon scattering, and unchanged in the relaxation-time approximation.", "Our own correction for the longest sound waves, which phono3py's mesh samples poorly, gives 12% of the conductivity.", "The grains' walls are taken to scatter every phonon. The conductivity in grains includes 0.58 W/(m K) of tunnelling, which was calculated again with the walls' scattering added to the modes' widths. The values by axis within one grain include tunnelling.", "Tunnelling isn't calculated again for the mean values without four-phonon scattering and with one isotope of each element, but is held at 0.57 W/(m K).", "By the fitted force constants, the lowest optical mode at Γ is 205 cm⁻¹, with 91% of its kinetic energy on Li (60% on Li3 and 31% on Li1); and the lowest mode of the waves that double the cell, at q = (0, 0, 1/2), is 97 cm⁻¹, moving the atoms mostly along b, with 55% of its kinetic energy on Mn and 41% on O (27% on O2 and 14% on O1). A mode can be low because its atoms are heavy, so these shares needn't show which atom is held most loosely.", "A separate calculation of its harmonic spectrum, by frozen waves, found no imaginary mode at its own wavevectors.", "The remaining notes are on the crystal's structure and ground state.", "The magnetic order is undecided, since the lowest states are too close to rank with confidence.", "The gap depends on the order: in r²SCAN+U and on the same k-points, another state, with a net moment of 3.0 μB per formula unit, has a gap that is 0.29 eV narrower."]}, "run_times": {"this_property": ["Drawing of randomly displaced supercells: 3 s on 4 vCPUs (AMD EPYC).", "r²SCAN+U single point, 62 runs (spin-polarised): from 10 s (72 atoms, 6 k-points) to 40 s (120 atoms, 2×2×2 k-mesh) on 16 vCPUs (AMD EPYC), summing to 23 min.", "PBEsol+U single point (24 atoms, 50 k-points, spin-polarised): 10 s on 4 vCPUs (AMD EPYC).", "PBEsol+U single point (24 atoms, 216 k-points, spin-polarised): 13 s on 16 vCPUs (AMD EPYC).", "PBEsol+U relaxation (24 atoms, 50 k-points, spin-polarised, 5 steps): 8 s on 16 vCPUs (AMD EPYC).", "PBEsol+U single point with band energies, 3 runs (24 atoms, 216 k-points, spin-polarised): from 16 s (bands at 58 k-points) to 18 s (bands at 110 k-points) on 16 vCPUs (AMD EPYC), summing to 51 s.", "PBEsol+U DFPT permittivity and Born charges with their ground state (24 atoms, 96 k-points, further k-points of its own for the field's response, spin-polarised): 20 s on 16 vCPUs (AMD EPYC).", "phono3py and FourPhonon, phonon Boltzmann transport with three-phonon scattering and randomly sampled four-phonon processes, after a fit of force constants to given forces (12 atoms, 810 three-phonon q-points): 9.5 min on 16 vCPUs (AMD EPYC).", "Together these used 9.1 vCPU-hours."]}}